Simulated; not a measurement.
{"material": "amorphous SiO₂/largely crystalline HfO₂ with an oxide layer of 75% Mg and 25% Ge", "family": "dipole layers between amorphous silica and largely crystalline hafnia", "design": {"dopant": "Ge", "codopant": "Mg", "share": 75}, "added_cations_1e14_per_cm2": {"Ge": 1.81, "Mg": 5.44}, "method": "Learned potentials made this structure. NEP89 quenched the two films, and PET-MAD relaxed them, and then, with every mass set to 25 u, melted the middle of the stack at 5000 K, held it at 3200 K for 4.5 ps, cooled it to 1400 K in 9 ps and then to 100 K, and relaxed it. r²SCAN at 500 eV (PAW, Γ point, dipole correction) then relaxed it for up to 12 steps, towards 0.12 eV/Å. Atoms tagged 0 stayed where the potentials put them, and those tagged 2 moved as one body. The undoped stacks' and crystalline oxides' values were calculated beforehand in the DFT code, with the same PAW files. A threshold shift is the vacuum step of a blank, which is the same stack with a layer of HfO₂, less this stack's.", "check_against_measurements": "This method missed its check: for six elements, differences between mean shifts were 0.32 V off, where 0.25 was allowed and predicting no change gives 0.44. That supports a large change's direction, and not its size. The other quantities are unchecked. No measured shift was compared for Ge.", "limits": "There is no silicon channel, gate metal or fixed charge, and the layer was put at the interface by hand. The potentials have no explicit long-range electrostatics. PET-MAD's energies favour large dipoles more than r²SCAN's do, so it probably exaggerates differences between layers. The slab's free faces can set its gap. The melt's height is fixed by an assumed volume for each oxide, which the added thickness mostly repeats.", "note": "This is one small glass. Its step scatters from glass to glass by 0.6 to 1.2 V, depending on the layer, so only the mean of many is a prediction. A state's shares are as the DFT code divides it among the atoms, and another division would give other shares.", "zero_of_the_shifts": "The blank only adds HfO₂ to HfO₂, which should shift nothing, yet its vacuum step lies 0.26 ± 0.05 V from that of the stack with no layer, for an unknown cause. So the zero of these shifts is unsure by about that much, and those from the blank were mostly more negative than the measured ones.", "threshold_shift_of_all_cells_V": {"mean": -0.305, "standard_error": 0.086, "cells": 127, "mean_from_the_stack_with_no_layer": -0.042}, "r2SCAN": {"vacuum_step_hafnia_less_silica_eV": -1.076, "slab_gap_eV": 3.974, "highest_filled_state_shares": {"Si": 0.04, "O": 0.95, "Hf": 0.0, "Mg": 0.01, "Ge": 0.0}, "lowest_empty_state_shares": {"Si": 0.01, "O": 0.5, "Hf": 0.35, "Mg": 0.01, "Ge": 0.13}, "threshold_shift_V": -0.703, "largest_force_left_eV_per_angstrom": 0.082, "dopants": {"Ge": {"effective_coordination_number": 4.39, "oxygen_bond_angstrom": 1.795, "share_of_its_oxygens_on_Si": 0.33, "share_of_its_oxygens_on_Hf": 0.56}, "Mg": {"effective_coordination_number": 4.2, "oxygen_bond_angstrom": 2.016, "share_of_its_oxygens_on_Si": 0.62, "share_of_its_oxygens_on_Hf": 0.33}}, "Si_O_Si_bridges": 41, "oxygens_on_one_Si": 15, "O_O_bonds": 0}, "structure_from_the_learned_potentials": {"cell_angstrom": [10.5, 10.5, 28.0], "elements": "Si O O Si O O O O O O O O O O Si O O O O Si O Si O Si O O O Si O O Si O Si Si O O O O O Si O O Si Si Si Si Si O O O O O O Si Si O O O Si Si Si Si O O O O O O Si Si O O O O O Hf O O Hf Hf O O O Hf Hf O Hf O Hf O O Hf O O O O O O O O O O Hf Hf O Hf O Hf Hf Hf O O Hf O O O O O O O O Hf O O O O O O Hf O O Hf O Hf Hf O Hf O Hf Hf Hf O O O O Mg Mg O O Mg O O Mg O Ge Mg O Ge O Mg O O", "tags": "011000001100101101111111010100100110011011101011111001101100001100000110122221121212221222111222221221211121111121112211121121211222111122212122111111111111111111", "positions_angstrom": [[5.218, 5.362, 7.797], [1.947, 8.434, 11.919], [8.166, 5.363, 9.576], [4.324, 3.213, 5.908], [1.137, 1.319, 5.724], [6.629, 0.207, 5.926], [0.399, 10.289, 7.878], [4.559, 6.758, 7.238], [2.474, 3.805, 10.241], [2.354, 10.306, 16.841], [2.836, 3.386, 5.266], [2.194, 7.564, 6.454], [1.618, 6.025, 11.305], [7.838, 1.337, 8.044], [1.397, 3.137, 9.216], [10.368, 6.618, 9.678], [4.456, 1.588, 6.037], [8.951, 9.622, 9.274], [6.878, 0.414, 10.35], [10.297, 1.585, 11.146], [5.542, 5.345, 9.345], [4.413, 9.809, 9.249], [6.785, 10.342, 14.708], [5.282, 5.876, 12.534], [0.028, 6.51, 5.306], [8.984, 1.754, 10.257], [10.154, 7.907, 7.459], [0.824, 7.367, 10.923], [5.563, 3.87, 5.032], [4.366, 4.037, 7.331], [2.687, 10.27, 15.27], [4.326, 9.26, 6.086], [7.028, 4.199, 5.734], [9.653, 5.338, 8.983], [1.002, 8.652, 9.781], [3.38, 8.829, 8.45], [7.637, 2.713, 5.942], [3.556, 10.456, 10.424], [5.809, 4.829, 13.614], [1.472, 2.885, 6.003], [4.074, 5.26, 11.654], [5.611, 1.956, 13.553], [5.498, 0.398, 13.92], [0.607, 7.782, 6.136], [2.547, 4.749, 11.609], [0.201, 0.11, 6.257], [8.202, 0.611, 9.422], [4.596, 7.321, 13.131], [10.355, 10.439, 11.421], [9.373, 5.23, 17.259], [5.352, 10.009, 12.495], [1.792, 2.91, 7.594], [9.182, 0.542, 5.945], [6.426, 9.69, 11.274], [6.797, 5.095, 10.39], [9.522, 5.233, 7.355], [6.468, 6.296, 11.506], [1.066, 1.703, 10.063], [10.381, 8.952, 8.691], [7.81, 1.194, 6.442], [5.103, 0.162, 6.478], [3.623, 8.076, 7.025], [0.032, 3.995, 9.338], [6.859, 3.706, 11.128], [5.194, 0.178, 8.086], [0.514, 9.245, 5.422], [6.644, 5.122, 7.029], [0.252, 3.848, 5.53], [9.777, 5.136, 5.768], [3.945, 7.512, 14.696], [10.102, 7.659, 12.038], [8.309, 4.967, 5.046], [6.749, 0.112, 17.148], [5.466, 8.527, 21.143], [5.467, 5.808, 20.959], [1.969, 7.062, 22.54], [1.968, 5.809, 20.959], [4.984, 2.038, 18.246], [7.271, 4.744, 16.926], [5.464, 1.807, 22.532], [5.099, 8.122, 15.571], [3.714, 0.514, 22.897], [3.688, 10.065, 19.28], [7.215, 9.644, 21.429], [0.216, 4.4, 21.446], [1.963, 3.282, 21.15], [1.82, 6.032, 18.866], [7.213, 2.954, 22.966], [8.963, 1.807, 22.535], [8.966, 3.285, 21.154], [9.318, 0.738, 16.169], [1.754, 4.815, 15.037], [6.323, 3.31, 15.863], [7.215, 8.208, 22.963], [1.959, 0.558, 20.946], [8.97, 5.813, 20.965], [8.963, 0.56, 20.946], [1.968, 8.529, 21.142], [1.683, 4.866, 17.239], [0.214, 2.953, 22.968], [5.464, 0.556, 20.945], [4.169, 0.266, 14.837], [3.716, 4.397, 21.439], [10.274, 1.455, 14.476], [2.111, 2.405, 18.174], [3.741, 3.476, 17.655], [3.717, 8.21, 22.961], [0.021, 3.249, 17.534], [5.523, 0.252, 18.807], [7.488, 1.626, 15.868], [7.381, 10.057, 19.403], [3.558, 4.712, 19.333], [5.467, 7.06, 22.542], [8.412, 2.958, 17.241], [3.321, 3.498, 15.716], [2.154, 4.232, 13.096], [7.213, 0.512, 22.902], [3.719, 5.765, 22.914], [7.714, 9.026, 11.952], [5.315, 5.118, 17.513], [10.497, 6.961, 18.883], [3.717, 9.645, 21.425], [7.501, 5.254, 19.043], [2.713, 8.667, 14.648], [7.217, 5.766, 22.919], [0.068, 4.409, 19.352], [8.967, 8.531, 21.151], [0.277, 9.681, 19.221], [9.096, 10.302, 18.232], [5.466, 3.281, 21.147], [0.224, 5.766, 22.922], [1.963, 1.807, 22.533], [6.036, 8.052, 18.166], [5.09, 6.482, 18.917], [6.852, 8.532, 16.424], [8.858, 8.682, 17.052], [0.218, 9.647, 21.427], [0.211, 0.512, 22.902], [8.969, 7.064, 22.547], [1.826, 0.458, 18.684], [7.216, 4.399, 21.444], [3.315, 7.251, 18.644], [3.714, 2.954, 22.963], [0.221, 8.21, 22.961], [0.509, 6.467, 14.939], [4.827, 3.476, 14.574], [3.872, 8.72, 11.841], [1.591, 0.559, 14.426], [3.298, 6.12, 15.04], [0.943, 8.05, 13.782], [10.383, 1.437, 18.383], [7.528, 6.591, 16.034], [9.564, 6.938, 16.236], [5.426, 8.847, 10.245], [9.263, 5.708, 19.053], [7.046, 3.186, 12.924], [8.358, 2.211, 14.14], [9.386, 9.234, 12.357], [9.913, 9.586, 13.943], [1.722, 10.203, 10.757], [10.471, 2.258, 12.55], [0.412, 3.135, 15.514]]}, "structure_after_r2SCAN": {"cell_angstrom": [10.5, 10.5, 28.0], "elements": "Si O O Si O O O O O O O O O O Si O O O O Si O Si O Si O O O Si O O Si O Si Si O O O O O Si O O Si Si Si Si Si O O O O O O Si Si O O O Si Si Si Si O O O O O O Si Si O O O O O Hf O O Hf Hf O O O Hf Hf O Hf O Hf O O Hf O O O O O O O O O O Hf Hf O Hf O Hf Hf Hf O O Hf O O O O O O O O Hf O O O O O O Hf O O Hf O Hf Hf O Hf O Hf Hf Hf O O O O Mg Mg O O Mg O O Mg O Ge Mg O Ge O Mg O O", "tags": "011000001100101101111111010100100110011011101011111001101100001100000110122221121212221222111222221221211121111121112211121121211222111122212122111111111111111111", "positions_angstrom": [[5.218, 5.362, 7.797], [2.02, 8.451, 11.889], [8.223, 5.414, 9.545], [4.324, 3.213, 5.908], [1.137, 1.319, 5.724], [6.629, 0.207, 5.926], [0.399, 10.289, 7.878], [4.559, 6.758, 7.238], [2.495, 3.751, 10.187], [2.498, 10.307, 16.7], [2.836, 3.386, 5.266], [2.194, 7.564, 6.454], [2.068, 6.158, 11.034], [7.838, 1.337, 8.044], [1.401, 3.08, 9.197], [10.54, 6.493, 9.652], [4.456, 1.588, 6.037], [8.947, 9.596, 9.252], [6.901, 0.358, 10.345], [10.366, 1.5, 11.104], [5.566, 5.328, 9.337], [4.455, 9.778, 9.242], [7.025, 10.173, 14.594], [5.41, 5.74, 12.501], [0.028, 6.51, 5.306], [9.015, 1.691, 10.281], [10.154, 7.907, 7.459], [0.975, 7.33, 10.847], [5.563, 3.87, 5.032], [4.366, 4.037, 7.331], [2.88, 10.215, 15.146], [4.326, 9.26, 6.086], [7.028, 4.199, 5.734], [9.709, 5.288, 8.974], [1.027, 8.638, 9.746], [3.38, 8.829, 8.45], [7.637, 2.713, 5.942], [3.643, 10.402, 10.458], [6.049, 4.757, 13.581], [1.472, 2.885, 6.003], [4.254, 4.931, 11.71], [5.892, 1.822, 13.521], [5.716, 0.263, 13.868], [0.607, 7.782, 6.136], [2.671, 4.735, 11.5], [0.201, 0.11, 6.257], [8.211, 0.59, 9.413], [4.658, 7.174, 13.026], [10.403, 10.364, 11.407], [9.587, 5.247, 17.11], [5.475, 9.871, 12.465], [1.792, 2.91, 7.594], [9.182, 0.542, 5.945], [6.513, 9.568, 11.212], [6.862, 5.065, 10.33], [9.522, 5.233, 7.355], [6.537, 6.244, 11.454], [1.105, 1.618, 9.993], [10.381, 8.952, 8.691], [7.81, 1.194, 6.442], [5.103, 0.162, 6.478], [3.623, 8.076, 7.025], [0.008, 3.893, 9.32], [6.969, 3.66, 11.03], [5.194, 0.178, 8.086], [0.514, 9.245, 5.422], [6.644, 5.122, 7.029], [0.252, 3.848, 5.53], [9.777, 5.136, 5.768], [4.129, 7.443, 14.614], [10.234, 7.535, 11.956], [8.309, 4.967, 5.046], [6.88, 0.189, 16.965], [5.694, 8.647, 20.979], [5.696, 5.928, 20.794], [2.198, 7.183, 22.376], [2.197, 5.929, 20.794], [5.157, 2.101, 18.119], [7.489, 4.788, 16.771], [5.692, 1.927, 22.368], [5.332, 8.061, 15.401], [3.943, 0.634, 22.732], [3.895, 10.134, 19.126], [7.444, 9.765, 21.265], [0.445, 4.52, 21.282], [2.192, 3.402, 20.986], [2.061, 6.112, 18.695], [7.441, 3.074, 22.802], [9.191, 1.927, 22.37], [9.194, 3.406, 20.989], [9.552, 0.75, 16.075], [1.909, 4.83, 14.93], [6.521, 3.299, 15.785], [7.443, 8.329, 22.798], [2.188, 0.679, 20.781], [9.198, 5.933, 20.8], [9.191, 0.68, 20.781], [2.196, 8.649, 20.978], [1.901, 4.885, 17.109], [0.442, 3.074, 22.803], [5.693, 0.676, 20.78], [4.385, 0.208, 14.793], [3.944, 4.517, 21.274], [10.508, 1.445, 14.401], [2.325, 2.463, 18.014], [3.953, 3.543, 17.492], [3.946, 8.331, 22.797], [0.257, 3.289, 17.429], [5.724, 0.31, 18.647], [7.71, 1.655, 15.768], [7.6, 10.156, 19.233], [3.774, 4.807, 19.166], [5.695, 7.181, 22.377], [8.636, 2.984, 17.097], [3.511, 3.474, 15.554], [2.073, 4.361, 12.953], [7.441, 0.633, 22.737], [3.948, 5.886, 22.749], [7.825, 8.9, 11.843], [5.55, 5.176, 17.359], [10.721, 7.025, 18.649], [3.945, 9.766, 21.261], [7.724, 5.32, 18.89], [2.917, 8.614, 14.556], [7.445, 5.886, 22.755], [0.29, 4.494, 19.206], [9.195, 8.652, 20.987], [0.516, 9.741, 19.075], [9.335, 10.36, 18.123], [5.695, 3.401, 20.983], [0.452, 5.886, 22.758], [2.191, 1.927, 22.369], [6.218, 8.161, 18.006], [5.313, 6.568, 18.731], [7.076, 8.583, 16.245], [9.04, 8.742, 16.957], [0.446, 9.767, 21.263], [0.44, 0.632, 22.738], [9.197, 7.184, 22.383], [2.052, 0.528, 18.543], [7.444, 4.52, 21.28], [3.538, 7.32, 18.407], [3.942, 3.075, 22.798], [0.449, 8.33, 22.796], [0.712, 6.483, 14.873], [5.062, 3.364, 14.483], [3.95, 8.627, 11.794], [1.787, 0.457, 14.241], [3.491, 6.071, 15.034], [1.107, 8.047, 13.722], [10.607, 1.505, 18.291], [7.763, 6.636, 15.904], [9.789, 7.009, 16.166], [5.492, 8.769, 10.17], [9.487, 5.779, 18.885], [7.265, 3.091, 12.798], [8.579, 2.143, 14.017], [9.485, 9.093, 12.321], [10.025, 9.418, 13.908], [1.802, 10.163, 10.774], [10.664, 2.209, 12.466], [0.634, 3.117, 15.405]]}, "run_times": ["melt and quench of 2 cells with the learned potential PET-MAD, 64 runs (162 atoms): 1,965 to 5,062 s each on 4 vCPUs (AMD EPYC, Intel Xeon).", "r²SCAN relaxation, 128 runs (162 atoms): 95 to 1,274 s each on 16 vCPUs (AMD EPYC, Intel Xeon).", "HSE06 single point, 3 runs (162 atoms): 422 to 584 s each on 16 vCPUs (AMD EPYC)."]}